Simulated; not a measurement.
{"formula": "Cs3LiTi7O16", "space_group": "P1", "property": "point defect", "of": {"defect": "Al on Ti's site", "site": ["Ti", "1a", 0.2035, 0.0981, 0.6194]}, "method": {"name": "r²SCAN supercell at one k-point, searched from several starting structures in PBEsol, relaxed in VASP, given its energies by single points in our DFT code, corrected for its size, and set against HSE06's band edges", "program": "VASP 6.6.1 for the supercells' structures, with our DFT code for their energies, our DFT code for the band edges and the permittivity, and pydefect 0.10.1 for the correction", "known_error": "Twenty-four acceptors' levels were 0.26 eV from measured ones on average, and mostly too deep, and localised holes were up to 0.8 eV too deep; formation energies were 0.5 eV off for Schottky and Frenkel pairs, nearly all in halides, and a like calculation of neutral oxygen vacancies was 0.8 eV off. All those tests but the oxygen vacancies' had VASP's energies for the supercells, and not our DFT code's. The cells weren't relaxed again in our DFT code, which would usually change the energies only slightly. A capture's relaxation and emission peak are more sensitive to that."}, "notes": ["Charges from +1 to −1 were calculated, in a supercell of 81 atoms whose images lie 10.3 Å apart. There, at one mean-value k-point, away from Γ, VASP relaxed eleven defect structures with PBEsol, and then, with r²SCAN, the best at each charge that the defect held. A relaxation stops, often at its first step in the second functional, once it is predicted to gain under 4 meV more in the first or 8 meV in the second, and that gain is counted. One that runs out of steps may have up to 50 meV left. The size correction (after Kumagai and Oba) uses a static permittivity of 9 to 55 by axis. Of three sites it is on the one that is lowest at a charge of −1, by 0.19 and 0.93 eV in PBEsol. Its other charges were started only there, and on another site its levels may differ. Of the seven sites that Ti has, only three were calculated.", "The remaining notes are on the crystal's structure and ground state.", "In a wide-gap oxide of Ti, V, Nb, Ta, Mo or W, the gap in r²SCAN is typically 0 to 15% below the measured edge of absorption, by our tests."], "caution": "Some of these results are doubtful; see the notes after them.", "values": {"host_band_gap_eV": 4.56, "stable_charges": null, "transition_levels": [{"charges": "+1/0", "above_valence_band_eV": null, "below_conduction_band_eV": null}, {"charges": "0/-1", "above_valence_band_eV": null, "below_conduction_band_eV": null}], "formation_energy_with_fermi_level_at_valence_band_top_eV": {"+1": null, "0": 1.8, "-1": 2.89}, "formation_energy_with_fermi_level_in_mid_gap_eV": 0.61, "growth_for_these_energies": {"favours_the_defect": "most", "chemical_potentials_from_elements_at_0_K_eV": {"Al": -6.7, "Ti": -7.95}, "in_equilibrium_with": ["O₂ gas at 1000 K and 1 bar", "solid Li₂TiO₃ from the Materials Project", "solid LiAl₅O₈ from the Materials Project", "solid CsAlTiO₄ (structure by analogy)"]}, "unpaired_electrons": {"+1": null, "0": 1, "-1": 0}, "capture_of_a_carrier": {"charge_before": 0, "captures": "electron", "zero_phonon_line_eV": 3.47, "relaxation_energy_eV": 1.37, "mean_phonon_energy_meV": 58, "huang_rhys_factor": 23.8, "classical_barrier_to_nonradiative_capture_eV": 0.8, "emission_peak_if_radiative_eV": 2.1, "emission_width_at_300_K_eV": 0.74}}, "structure": {"cell": {"a": 7.06, "b": 7.089, "c": 8.819, "alpha": 103.73, "beta": 89.93, "gamma": 114.7}, "sites": [["Cs", "1a", 0, 0, 0], ["Cs", "1a", 0.311, 0.6888, 1.0077], ["Cs", "1a", 0.6946, 0.318, 1.0157], ["Li", "1a", 0.0445, 0.6405, 0.3747], ["Ti", "1a", -0.0431, 0.3567, 0.6179], ["Ti", "1a", 0.2035, 0.0981, 0.6194], ["Ti", "1a", 0.285, 0.3971, 0.3735], ["Ti", "1a", 0.449, 0.8498, 0.6183], ["Ti", "1a", 0.5464, 0.145, 0.3906], ["Ti", "1a", 0.7107, 0.6037, 0.6191], ["Ti", "1a", 0.803, 0.8811, 0.3741], ["O", "1a", 0.0545, 0.1639, 0.4429], ["O", "1a", 0.1521, 0.4391, 0.2325], ["O", "1a", 0.0967, 0.272, 0.752], ["O", "1a", 0.2063, 0.5736, 0.5653], ["O", "1a", 0.3134, 0.9241, 0.4522], ["O", "1a", 0.3347, 1.0096, 0.7559], ["O", "1a", 0.3989, 0.2137, 0.2563], ["O", "1a", 0.4502, 0.3349, 0.5756], ["O", "1a", 0.5532, 0.6628, 0.4389], ["O", "1a", 0.6023, 0.7772, 0.7509], ["O", "1a", 0.6567, 0.9834, 0.2566], ["O", "1a", 0.6967, 0.0887, 0.5751], ["O", "1a", 0.7976, 0.4111, 0.4523], ["O", "1a", 0.8911, 0.7357, 0.233], ["O", "1a", 0.8667, 0.5418, 0.7556], ["O", "1a", 0.9388, 0.8413, 0.565]], "relaxed_in": "r²SCAN", "starting_structure": "a guess, made by putting other elements into another crystal's structure, and relaxing or resizing it with learned potentials"}, "ground_state": {"method": "r²SCAN", "program": "our DFT code", "energy_above_hull_meV_per_atom": 0, "magnetic_order": "none"}, "notes_on_the_results": {"notes": ["Aligned by the mean electrostatic potential, HSE06's valence-band top lies 0.68 eV below r²SCAN's, and its conduction-band bottom 0.56 eV above r²SCAN's, whose gap is 3.32 eV with the supercell's settings. Unless it is said below, a deep level stays put while those edges move, so its depth changes by that edge's shift.", "The formation energies and levels are from single points in our DFT code with r²SCAN, at the same k-point, on the structures that VASP relaxed: the perfect cell's and the defect's at charges of +1, 0 and −1, and also as the trapped hole distorts it. The elements' energies are our DFT code's too, as the chemical potentials are. The structures, the spins, the orbitals that decide which states count and the relaxation that follows a capture are VASP's. So are r²SCAN's own gap and band edges above, and the energy by which the perfect crystal traps a carrier, which therefore compares only roughly with the energies here.", "The level (+1/0) isn't settled, since if the localised hole comes out too deep, it comes out too near the valence band. At the level (0/−1) the hole is localised on a single O (one with 1 Al, 3 Cs and 1 Ti neighbours). Its energy is taken from the orbital that it empties, in the distorted cell with that orbital filled, since r²SCAN would spread it out, and moves with the valence-band top from r²SCAN to HSE06.", "At a charge of −1, it has 6 O at 1.90 to 2.01 Å, where Ti had 6 O at 1.88 to 2.12 Å. At a charge of +1, it has 6 O at 1.80 to 2.17 Å, where Ti had 6 O at 1.88 to 2.12 Å, and lies 0.3 Å off the site, and one O atom has moved 0.8 Å off its site, and two O have formed a bond of 1.55 Å. At a charge of 0 the defect has the localised hole. 78% of its orbital is on one O. The O's bond to Ti, of 1.82 Å, lengthens by 0.30 Å, its bond to Al, of 1.90 Å, hardly changes, and its 3 bonds to Cs, of 3.05 to 3.75 Å, lengthen by 0.02 Å.", "At a charge of 0 the defect can capture an electron from the conduction-band bottom, which frees 3.47 eV. The atoms then move, by 2.4 amu^½ Å in mass-weighted distance, and give 1.37 eV to phonons, so the emission peaks at 2.10 eV. Of that relaxation, 0.37 eV is the correction for the cell's size, mostly for the ions' polarisation beyond it. The motion and its forces are only those within the cell. By the forces that set off that motion, the phonons' mean energy is 58 meV, and so the Huang–Rhys factor is 24. That makes the band 0.66 eV wide at half its height in the cold, and 0.74 eV at 300 K. The two states' parabolas cross 0.80 eV up, which is the classical barrier to capture without light. Any error in HSE06's gap passes into these energies. Stiff modes rule the phonons' mean energy, so the Huang–Rhys factor is a lower bound. The electron is taken from its band's edge, though by this method it first traps itself in this crystal, by 0.56 eV, which would lower the zero-phonon line by as much. In our tests in GaN, this method's emission peaks were 0.15 to 0.9 eV too low.", "By this method a hole also traps itself in the perfect crystal, by 0.66 eV, so no more than the rest of its depth binds it to the defect.", "O₂ is taken as no richer than at 1000 K and 1 bar, and all else is at 0 K. With the Fermi level less than 1.67 eV below the conduction-band bottom its energy is below zero, so it would form until it had pushed the Fermi level back.", "The charge 0 is stable by only 0.25 eV, which is within this method's error, so it may not be stable at all. This Al has no valence electron left to give once the defect's charge is −1, so at +1 the further holes are on the host's atoms. Only the nearest neighbours are listed, so longer bonds may be left out. In such a compound of Ti, HSE06's gap may be too wide as well as too narrow, and the levels' depths err with it. The edges' error also passes into the formation energies of charged states, and of those with a shallow or localised carrier.", "With two or more holes, this defect may have a lower structure than the search found, since two O atoms can then bond, and not every pair was tried. So the values that this is likeliest to change aren't given, and the others are for the structures that were found.", "The remaining notes are on the crystal's structure and ground state.", "The crystal's relaxation moved far from the starting structure."]}, "run_times": {"this_property": ["Our DFT code, r²SCAN single point (27 atoms, 24 k-points): 28 s on 4 vCPUs (Intel Xeon).", "Our DFT code, HSE06 single point with band energies (27 atoms, 18 k-points, bands at 4 k-points): 3.1 min on 16 vCPUs (Intel Xeon).", "Our DFT code, r²SCAN single point with band energies (27 atoms, 48 k-points, bands at 4 k-points): 10 s on 16 vCPUs (AMD EPYC).", "Our DFT code, r²SCAN DFPT Γ-point phonons, permittivity and Born charges with their ground state (27 atoms, 24 k-points, further k-points of its own for the field's response): 76 s on 16 vCPUs (AMD EPYC).", "pydefect, finite-size charge corrections, 20 runs: 2 to 8 s each on 4 vCPUs (AMD EPYC), summing to 80 s.", "Our DFT code, r²SCAN single point, 5 runs (81 atoms, 1 k-point): from 18 s to 94 s (spin-polarised) on 4 vCPUs (Intel Xeon), summing to 4.3 min.", "Our DFT code, r²SCAN single point with band energies (27 atoms, 48 k-points, bands at 13 k-points): 56 s on 4 vCPUs (Intel Xeon).", "Its runs, timed or not, include those on the perfect crystal, and any on an element, but not those behind its hull of competing phases."]}}